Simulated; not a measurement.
{"formula": "BaYPt10", "space_group": "Pmmm", "property": "electric field gradients and quadrupole couplings", "method": {"name": "r²SCAN", "program": "dft", "known_error": "These runs use's own PAW data, which differ from the ground state's."}, "notes": ["The gradients are for atoms at rest. Vzz is the tensor's principal value of largest size. A coupling is the size of eQVzz/h, for the isotope's tabulated quadrupole moment Q (Stone, IAEA, INDC(NDS)-0833, 2021). A site's number counts its element's sites in the structure's order.", "Spin–orbit coupling is left out, which can move the gradients at and beside Pt. In our tests it moved some heavy elements' by next to nothing, and Bi's in Bi₂Se₃ by over half."], "caution": "Some of these results are doubtful; see the notes after them.", "values": {"sites": {"Ba": {"Vzz_1e21_V_per_m2": 10.8, "asymmetry": 0.06, "isotope": "137Ba", "quadrupole_coupling_size_MHz": 61.7, "highest_NQR_line_MHz": 30.9}, "Y": {"Vzz_1e21_V_per_m2": 9.96, "asymmetry": 0.17}, "Pt1": {"Vzz_1e21_V_per_m2": 13.2, "asymmetry": 0.99}, "Pt2": {"Vzz_1e21_V_per_m2": -16.7, "asymmetry": 0.77, "Vzz_axis": "along c"}, "Pt3": {"Vzz_1e21_V_per_m2": -11.9, "asymmetry": 0.26, "Vzz_axis": "along a"}, "Pt4": {"Vzz_1e21_V_per_m2": -14.3, "asymmetry": 0.39, "Vzz_axis": "along a"}, "Pt5": {"Vzz_1e21_V_per_m2": 14.9, "asymmetry": 0.93, "Vzz_axis": "at 62° to its shortest bond (to Pt)"}}}, "structure": {"cell": {"a": 4.386, "b": 5.431, "c": 9.427}, "sites": [["Ba", "1a", 0, 0, 0], ["Y", "1g", 0, 0.5, 0.5], ["Pt", "1d", 0.5, 0, 0.5], ["Pt", "1f", 0.5, 0.5, 0], ["Pt", "2q", 0, 0, 0.3415], ["Pt", "2r", 0, 0.5, 0.1791], ["Pt", "4v", 0.5, 0.2539, 0.2585]], "relaxed_in": "r²SCAN", "starting_structure": "a calculated one from the Alexandria database"}, "ground_state": {"method": "r²SCAN", "program": "dft", "energy_above_hull_meV_per_atom": 2, "magnetic_order": "none"}, "notes_on_the_results": {"notes": ["By Löwdin's projections in the DFT code, Pt2's d orbitals hold 8.99 electrons, and dxy + dx²−y² − (dxz + dyz)/2 − dz² is +0.19, with z along the axis of Vzz; Pt4's d orbitals hold 8.99 electrons, and dxy + dx²−y² − (dxz + dyz)/2 − dz² is +0.27, with z along the axis of Vzz; Pt5's d orbitals hold 8.94 electrons, and dxy + dx²−y² − (dxz + dyz)/2 − dz² is −0.22, with z along the axis of Vzz. These counts move charge from anions to cations, so they compare only between sites with like neighbours, and to about 0.03 electron. A positive imbalance makes Vzz more positive, but uneven p orbitals, which aren't counted, often outweigh it.", "The gradient at Pt1, Pt2, Pt3, Pt4 and Pt5 is what is left of large parts that cancel.", "At Ba and Y, a coarser mesh of k-points may change the gradient by up to a quarter, or by 0.04 × 10²¹ V/m² where it is small.", "We haven't compared a gradient at Pt1, Pt2, Pt3, Pt4 and Pt5 with measurement, so the known error doesn't cover it.", "Where the asymmetry is near 1, Vzz's sign and axis say little."]}, "run_times": {"this_property": ["r²SCAN single point with electric field gradients (12 atoms, 880 k-points): 63 s on 4 vCPUs (Intel Xeon).", "r²SCAN single point with electric field gradients on a coarser k-mesh as a check (12 atoms, 392 k-points): 1.7 min on 4 vCPUs (Intel Xeon).", "r²SCAN single point (12 atoms, 392 k-points): 50 s on 4 vCPUs (AMD EPYC).", "Together these used 14 vCPU-minutes."]}}